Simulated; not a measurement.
{"formula": "MgNi6In6", "space_group": "Immm", "property": "Bader charges", "method": {"name": "r²SCAN, with Bader's analysis of the density", "program": "our DFT code", "known_error": "In our tests on over 100 crystals, our DFT code's and VASP's mean charges of an element differed by 0.01 e in the median, and by about 0.3 e at most, in perchlorates, where our DFT code's match a calculation with all the electrons."}, "notes": ["Sites are numbered by element in the order of the structure's list, and are given only where an element's atoms differ by 0.05 e or more.", "A Bader charge is not an oxidation state: in a salt it's usually smaller, and in an alloy it also counts how the atoms share the space.", "Our own script averages the atoms' charges, and gives any maximum of the density on a bond between two like atoms of a non-metal or metalloid to those atoms.", "Electrons between the atoms, as in an electride, count as an atom's unless the density has a maximum there."], "caution": "The crystal's structure or ground state is in some doubt; see the notes after the results.", "structure": {"cell": {"a": 5.236, "b": 8.795, "c": 9.056}, "sites": [["Mg", "2a", 0, 0, 0], ["Ni", "4h", 0, 0.2552, 0.5], ["Ni", "8k", 0.25, 0.25, 0.25], ["In", "4g", 0, 0.3185, 0], ["In", "4i", 0, 0, 0.337], ["In", "4j", 0.5, 0, 0.1713]], "relaxed_in": "r²SCAN", "starting_structure": "a calculated one from the Alexandria database"}, "values": {"mean_charges_e": {"Mg": 1.59, "Ni": -0.38, "In": 0.11}, "charges_of_unlike_sites_e": {"In1": 0.12, "In2": 0.19, "In3": 0.02}, "mean_basin_volumes_Å3": {"Mg": 6.5, "Ni": 13.9, "In": 19.7}}, "ground_state": {"method": "r²SCAN", "program": "our DFT code", "energy_above_hull_meV_per_atom": 66, "magnetic_order": "ferromagnetic", "kind_of_order_is_decided_in_this_method": false}, "notes_on_the_results": {"notes": ["The remaining notes are on the crystal's structure and ground state.", "The magnetic order is undecided, since the lowest states are too close to rank with confidence. DFT often gives a metal weak moments that the real one lacks, so this one's may not be real."]}, "run_times": {"this_property": ["Our DFT code, r²SCAN single point with Bader charges (13 atoms, 500 k-points, spin-polarised): 49 s on 16 vCPUs (AMD EPYC)."]}}